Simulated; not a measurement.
{"film": "amorphous Ga–Zn oxide (Ga:Zn = 1:1)", "defect": "an oxygen vacancy", "method": "Plane-wave PAW DFT in VASP 6.6.1, with the potentials In_d, Ga_d_GW, Zn, O and H, at 450 eV, in a periodic amorphous cell of about 72 metal atoms, made self-consistent at the one k-point (¼, ¼, ¼). Each run begins with a rough one in PBEsol, which in a charged cell gives a BRMIX warning, as it starts from neutral atoms. Every run is a single point at a structure that r²SCAN relaxed in our DFT code, in a cell that a learned potential had quenched. A defect's structure is a minimum from a search about one site. It needn't be the lowest there, nor its charge the stable one. The cell has one defect for about 100 O, and a uniform background cancels any charge. Its O are matched to the perfect film's by the least movement, which also names any vacant site, and a distance from the defect is from the nearest of that site and its H. The O K edge is the absorption of X-rays by one O's 1s electron, in the dipole approximation, as the mean of three polarisations. The cell is made self-consistent, without spin, with a whole 1s electron or half of one taken from that O and from the cell, in the meta-GGA r²SCAN or LAK. With that density held, the empty levels are found at four special k-points. A line's energy is its level, plus the cost in total energy of the whole hole in the same functional, plus one constant for each method, which puts crystalline ZnO's highest peak at 537.6 eV, the median of seven published spectra, which span 1.1 eV. Lines are Gaussians, 1 eV wide at half height, and there are no vibrations or excitations of a second electron. Everything is for 528 to 548 eV. The edge is where the cross-section first reaches 0.25 Mb, the mean energy is weighted by it, and a peak is a maximum that stands out by 3% of the highest. An initial-state shift is the depth of r²SCAN's 1s level with no hole, less the mean in the perfect cell. For that, the levels of the half of the atoms that lie furthest from the defect are aligned with the perfect cell's. The O is the hydroxyl's, or at a vacancy the one within 4 Å whose level the vacancy changes most, up or down. It's compared with the O at the same site of the perfect film. A film's spectrum would be the mean over all its O. The initial-state shifts aren't corrected for the charged defect's periodic images or background. In, Ga and Zn count as bonded to O within 2.65, 2.35 and 2.5 Å, and to H within 2.45, 2.2 and 2.25, and H to O within 1.3.", "film's_making": "The film is modelled by 8 cubic, periodic and stoichiometric cells of 162 atoms, with no surface and no hydrogen of their own. A learned potential cooled each from a melt, at 10 K/ps from 1,900 to 700 K, at no pressure. r²SCAN relaxed the cells to zero pressure, though a cube keeps a shear stress of about 1 GPa, and aged them: it put a vacancy (neutral, and +2) or a proton at each O, or a hydride beside each metal atom, relaxed, undid that and relaxed again, and kept any form that was over 0.04 eV lower with no O–O or metal–metal bond. A wider search can still find lower ones. A sputtered or ALD film isn't made so, and its structure may differ.", "known_errors": "At three sites in r²SCAN with a whole hole, a 3×3×3 mesh in place of the four k-points changed the cross-section by 1% on average, and moved the edge and peaks by at most 0.1 eV, though a faint peak can come or go. No larger cell was tried, and no second code has repeated a spectrum.", "lab_check": "Six measured peaks of crystalline β-Ga₂O₃, In₂O₃ and Mg(OH)₂ were compared with our nearest ones. On the scale that we had fixed beforehand, from the highest peaks of ZnO and MgO, r²SCAN's with a whole hole were 1.0 eV off on average, or 30% of the peaks' spacing, which misses our bar of 15%. That matched different peaks of MgO, so after seeing the spectra we set the scale here on ZnO alone. On it the miss is 0.5 eV (15%) with a whole hole in either functional, which is no fresh test. Half a hole does as well on the oxides, but gives no separate first peak in the hydroxide. The heights weren't checked, and we found no measured spectrum of a film like these or of a defect.", "series": "O K edges: oxygen vacancies in amorphous Ga–Zn oxide (Ga:Zn = 1:1)", "cell": {"name": "cell 3, site 89", "atoms_with_no_defect": "Ga36 Zn36 O90", "side_Å": 12.71, "film's_density_g/cm³": 5.17}, "charge": "+2", "metals_about_the_vacant_site_in_the_perfect_film": "GaZn2", "atoms_within_4_Å_of_the_defect_or_described_below,_by_their_numbers_in_this_cell,_xyz_in_Å": "the vacant site: 0.00 0.00 0.00; Ga 1: -1.83 -0.23 1.31; Zn 45: 1.27 -1.76 -0.98; O 131: -1.18 1.41 1.94; O 153: 1.33 -0.43 -2.34; O 134: 2.49 -1.31 0.39; Zn 60: 0.52 1.25 -2.59; Ga 5: 2.76 0.44 0.88; O 158: 1.69 0.95 2.26; O 89: -1.81 -0.73 -2.25; O 141: -2.29 -1.85 0.46; O 72: 2.55 1.60 -0.52; O 96: -3.01 0.65 0.13; Ga 23: 0.45 2.27 2.13; Zn 58: -2.45 1.08 -1.74; O 150: -1.09 -1.45 2.65; O 83: 0.16 -3.21 -1.17; O 120: -1.07 2.22 -2.60; Ga 14: -2.81 -1.90 -1.29; Zn 66: 0.64 -2.49 2.69; O 125: 0.96 3.53 0.85; Zn 68: 3.11 0.74 -2.29", "O": "atom 153", "is": "the most changed O within 4 Å", "neighbours_(and_how_many_O_each_metal_has)": "Zn at 1.89 Å (3 O), Zn at 1.91 Å (3 O), Zn at 1.95 Å (4 O), Zn at 2.13 Å (4 O)", "from_the_defect_Å": 2.73, "in_the_perfect_film": "Zn at 1.89 Å (4 O), Zn at 1.91 Å (4 O), Zn at 2.01 Å (4 O), Zn at 2.03 Å (4 O)", "moved_from_there_Å": 0.06, "initial-state_shift_in_r²SCAN_eV": 0.35, "of_which_the_change_from_the_perfect_film_eV": 0.67, "absorption_in_the_perfect_film": {"cross-section_in_Mb_at_every_0.5_eV_from_528_eV": {"r²SCAN, whole hole": "0.00 0.00 0.00 0.00 0.00 0.01 0.04 0.10 0.22 0.39 0.51 0.64 0.75 0.74 0.66 0.77 1.00 1.11 1.12 1.08 1.01 0.87 0.70 0.57 0.53 0.55 0.55 0.52 0.45 0.39 0.34 0.30 0.28 0.29 0.34 0.35 0.34 0.34 0.34 0.37 0.39", "r²SCAN, half a hole": "0.00 0.00 0.00 0.00 0.01 0.03 0.08 0.17 0.28 0.36 0.46 0.59 0.65 0.61 0.62 0.76 0.93 1.09 1.18 1.27 1.32 1.17 0.94 0.80 0.75 0.77 0.74 0.67 0.58 0.50 0.44 0.38 0.36 0.39 0.41 0.40 0.40 0.40 0.43 0.44 0.41", "LAK, whole hole": "0.00 0.00 0.00 0.00 0.00 0.02 0.05 0.13 0.27 0.42 0.53 0.66 0.71 0.65 0.63 0.82 1.03 1.08 1.08 1.03 0.95 0.80 0.64 0.55 0.53 0.53 0.52 0.48 0.42 0.36 0.32 0.30 0.27 0.29 0.33 0.33 0.33 0.33 0.34 0.37 0.37"}, "peaks_in_eV_(and_Mb)": {"r²SCAN, whole hole": "534.2 (0.76), 536.7 (1.12)", "r²SCAN, half a hole": "534.0 (0.65), 537.9 (1.32)", "LAK, whole hole": "534.0 (0.71), 536.7 (1.08)"}, "edge_eV": {"r²SCAN, whole hole": 532.08, "r²SCAN, half a hole": 531.87, "LAK, whole hole": 531.92}, "mean_energy_eV": {"r²SCAN, whole hole": 538.69, "r²SCAN, half a hole": 539.05, "LAK, whole hole": 538.61}}, "absorption_with_the_defect": {"cross-section_in_Mb_at_every_0.5_eV_from_528_eV": {"r²SCAN, whole hole": "0.00 0.00 0.00 0.00 0.00 0.00 0.02 0.08 0.26 0.60 0.83 0.85 0.77 0.69 0.61 0.62 0.80 0.98 0.99 0.91 0.85 0.83 0.78 0.66 0.56 0.54 0.54 0.48 0.43 0.39 0.38 0.36 0.34 0.32 0.32 0.32 0.32 0.33 0.36 0.40 0.43", "r²SCAN, half a hole": "0.00 0.00 0.00 0.00 0.00 0.01 0.05 0.16 0.36 0.57 0.72 0.74 0.74 0.70 0.61 0.66 0.84 1.00 1.06 1.06 1.07 1.07 0.98 0.85 0.76 0.73 0.70 0.63 0.56 0.51 0.48 0.46 0.42 0.39 0.38 0.37 0.37 0.39 0.42 0.47 0.48", "LAK, whole hole": "0.00 0.00 0.00 0.00 0.00 0.01 0.05 0.14 0.39 0.68 0.78 0.75 0.69 0.63 0.59 0.66 0.84 0.96 0.93 0.86 0.81 0.81 0.74 0.60 0.52 0.52 0.52 0.47 0.41 0.38 0.37 0.34 0.33 0.31 0.31 0.30 0.31 0.32 0.35 0.39 0.42"}, "peaks_in_eV_(and_Mb)": {"r²SCAN, whole hole": "533.3 (0.86), 536.7 (1.01)", "r²SCAN, half a hole": "533.3 (0.74), 538.2 (1.08)", "LAK, whole hole": "533.0 (0.79), 536.6 (0.97)"}, "edge_eV": {"r²SCAN, whole hole": 531.99, "r²SCAN, half a hole": 531.75, "LAK, whole hole": 531.77}, "mean_energy_eV": {"r²SCAN, whole hole": 538.64, "r²SCAN, half a hole": 538.94, "LAK, whole hole": 538.54}}, "change_from_the_perfect_film_eV": {"edge": {"r²SCAN, whole hole": -0.09, "r²SCAN, half a hole": -0.12, "LAK, whole hole": -0.16}, "mean energy": {"r²SCAN, whole hole": -0.06, "r²SCAN, half a hole": -0.11, "LAK, whole hole": -0.07}}, "run_times": ["r²SCAN ground state, with core levels and field gradients, in VASP, 2 runs (161 to 162 atoms): 385 to 715 s each on 16 vCPUs (AMD EPYC, Intel Xeon).", "r²SCAN single point with a core hole, and its absorption at that density, in VASP, 2 runs (161 to 162 atoms): 1,512 to 1,895 s each on 16 vCPUs (AMD EPYC).", "r²SCAN single point with half a core hole, and its absorption at that density, in VASP, 2 runs (161 to 162 atoms): 1,103 to 1,827 s each on 16 vCPUs (AMD EPYC, Intel Xeon).", "LAK single point with a core hole, and its absorption at that density, in VASP, 2 runs (161 to 162 atoms): 1,495 to 2,242 s each on 16 vCPUs (AMD EPYC, Intel Xeon).", "LAK ground state, with core levels and field gradients, in VASP, 2 runs (161 to 162 atoms): 584 to 841 s each on 16 vCPUs (Intel Xeon)."]}